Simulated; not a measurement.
{"formula": "CaNi6Sn6", "space_group": "Immm", "property": "electric field gradients and quadrupole couplings", "method": {"name": "r²SCAN", "program": "our DFT code", "known_error": "In our tests on 74 crystals, 83 quadrupole couplings of various elements lay typically 10% from the measured ones, and within 25% four times in five, though small ones can be far off."}, "notes": ["The gradients are for atoms at rest. Vzz is the tensor's principal value of largest size. A coupling is the size of eQVzz/h, for the isotope's tabulated quadrupole moment Q (Stone, IAEA, INDC(NDS)-0833, 2021). A site's number counts its element's sites in the structure's order.", "Spin–orbit coupling is left out, which can move the gradients at and beside Sn. In our tests it moved some heavy elements' by next to nothing, and Bi's in Bi₂Se₃ by over half."], "caution": "Some of these results are doubtful; see the notes after them.", "values": {"sites": {"Ca": {"Vzz_1e21_V_per_m2": -1.11, "asymmetry": 0.21, "Vzz_axis": "along b (towards a neighbouring Sn)", "isotope": "43Ca", "quadrupole_coupling_size_MHz": 1.09, "highest_NQR_line_MHz": 0.233}, "Ni1": {"Vzz_1e21_V_per_m2": -1.97, "asymmetry": 0.83, "isotope": "61Ni", "quadrupole_coupling_size_MHz": 7.72, "highest_NQR_line_MHz": 4.28}, "Ni2": {"Vzz_1e21_V_per_m2": 1.86, "asymmetry": 0.93, "isotope": "61Ni", "quadrupole_coupling_size_MHz": 7.27, "highest_NQR_line_MHz": 4.13}, "Sn1": {"Vzz_1e21_V_per_m2": -11.1, "asymmetry": 0.09}, "Sn2": {"Vzz_1e21_V_per_m2": -18.9, "asymmetry": 0.6}, "Sn3": {"Vzz_1e21_V_per_m2": -16.2, "asymmetry": 0.78}}}, "structure": {"cell": {"a": 5.39, "b": 8.594, "c": 9.288}, "sites": [["Ca", "2a", 0, 0, 0], ["Ni", "4h", 0, 0.2492, 0.5], ["Ni", "8k", 0.25, 0.25, 0.25], ["Sn", "4g", 0, 0.3358, 0], ["Sn", "4i", 0, 0, 0.3358], ["Sn", "4j", 0.5, 0, 0.1689]], "relaxed_in": "r²SCAN", "starting_structure": "a calculated one from the Alexandria database"}, "ground_state": {"method": "r²SCAN", "program": "our DFT code", "energy_above_hull_meV_per_atom": 73, "magnetic_order": "none"}, "notes_on_the_results": {"notes": ["The gradient at Ni1 and Ni2 is less sure than the known error says. In our repeats of gradients over 0.3 × 10²¹ V/m² that passed our other checks, our DFT code's and VASP's sizes differed by over a quarter at 17 of 48 sites of Ni and 12 of 44 of Ir, against 4% of all others.", "At Ni1, Ni2, Sn1, Sn2 and Sn3, a coarser mesh of k-points may change the gradient by up to a quarter, or by 0.04 × 10²¹ V/m² where it is small.", "Where the asymmetry is near 1, Vzz's sign and axis say little."]}, "run_times": {"this_property": ["Our DFT code, r²SCAN single point with electric field gradients, 2 runs (13 atoms): 18 s (500 k-points) and 50 s (1,008 k-points) on 16 vCPUs (Intel Xeon)."]}}